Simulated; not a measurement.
{"formula": "Lu2(CN2)3", "space_group": "R-3c", "property": "lattice thermal conductivity", "of": {"temperature_K": 600}, "method": {"name": "the phonons' Boltzmann equation with three-phonon, four-phonon and isotope scattering, and wave-like tunnelling between branches, on forces from r²SCAN", "program": "The DFT code, phono3py 4.13 and FourPhonon 1.3, with our own scripts for the force constants", "known_error": "In our tests near 300 K, some in PBEsol, crystals that were too anharmonic for this method or had imaginary modes came out at 0.3 to 4 times the measured value."}, "notes": ["Wavevectors q are in the reciprocal axes of the conventional cell.", "The remaining notes are on the crystal's structure and ground state.", "The gap in r²SCAN is typically 20 to 30% too narrow, by our tests."], "caution": "Some of these results are doubtful; see the notes after them.", "structure": {"cell": {"a": 6.269, "c": 29.46}, "sites": [["Lu", "12c", 0, 0, 0.1641], ["C", "18e", 0.2965, 0, 0.25], ["N", "36f", 0.0042, 0.4099, 0.9559]], "relaxed_in": "r²SCAN", "starting_structure": "a measured one from the Crystallography Open Database"}, "values": {"conductivity_W_per_m_K": null}, "ground_state": {"method": "r²SCAN", "program": "dft", "energy_above_hull_meV_per_atom": 0, "magnetic_order": "none"}, "notes_on_the_results": {"notes": ["The conductivity isn't settled, since the calculation gives its phonons a mean width of 9.2% of their frequencies, which is too wide for the method, whose limit is 8%. That width may be the method's error, since the crystal has stiff bonds, with phonons up to 2266 cm⁻¹, and where such bonds swing, as in a molecular ion, this method can overstate four-phonon scattering. Without four-phonon scattering, whose calculated rates are unsure once they are so high, the mean width would be 3.6%. The fitted force constants give no imaginary phonon.", "The solution itself came to 1.59 W/(m K), as a mean over directions. That and the figures below may be far off, and count as no values. In our tests, crystals that were too anharmonic mostly came out at 0.4 to 0.9 times their measured conductivities, but CuI at 4 times. The force constants were fitted to the forces in 64 randomly displaced supercells, with Born charges found by perturbation theory with r²SCAN.", "By direction, the solution came to 1.19 W/(m K) in the plane of a and b, and 2.41 along c.", "The heat capacity is 2.24 MJ/(m³ K). In displacements as large as classical thermal motion's, the cubic forces are 21% of the harmonic ones. The strongest bonds set that figure, which says little of a loosely held atom. Over all the modes, most of which carry little heat, the phonons' widths are on average 9.2% of their frequencies, and would be 3.6% without four-phonon scattering. Four-phonon collisions make 50% of the scattering of those that carry the heat.", "Half of the heat is carried by phonons below 66 cm⁻¹, and nine tenths below 269, in a spectrum that reaches 2266 and whose widest gap runs from 1373 to 2066. Half is carried by free paths of over 6.3 nm, in modes that hold 1.7% of the heat capacity. Half is carried by phonons that are faster than 2.2 km/s, and half by those that live longer than 2.8 ps. These medians follow whichever modes still carry the heat, so more scattering can raise them. Those figures are of the mean over directions. In the worst one, half of the heat is carried by modes that hold 0.85% of the heat capacity, and the carriers' velocities have a median component that way of 1.5 km/s, and their lifetimes a median of 2.9 ps. In the best, those are 1.0%, 1.9 km/s and 2.5 ps.", "By frequency, in steps of 50 cm⁻¹ from zero, the shares of the heat are 36, 36, 14, 3, 1, 5 and 3%, with 2% above 350. By branch, counted from the lowest at each wavevector, the first 6 carry 15, 21, 13, 9, 12 and 2%, and the other 60 together 29%.", "These are the 8 modes with the largest shares of the heat on this mesh of 225 wavevectors, each with its number of equivalent wavevectors, its frequency, speed and lifetime, and their joint share: branch 2 at q = (1/5, 0, 1/3), ×6, 33 cm⁻¹, 2.8 km/s, 10 ps, 4.6%; branch 2 at q = (0, 1/5, 1/3), ×6, 34 cm⁻¹, 2.7 km/s, 7.8 ps, 3.4%; branch 2 at q = (1/5, 0, 0), ×6, 29 cm⁻¹, 2.3 km/s, 8.7 ps, 3.1%; branch 2 at q = (1/5, 0, 2/3), ×6, 40 cm⁻¹, 2.6 km/s, 9.4 ps, 3.1%; branch 5 at q = (1/5, 0, 2/3), ×6, 72 cm⁻¹, 4.8 km/s, 2.8 ps, 3.0%; branch 3 at q = (0, 0, 1/3), ×2, 31 cm⁻¹, 8.0 km/s, 9.2 ps, 2.9%; branch 5 at q = (0, 1/5, 2/3), ×6, 71 cm⁻¹, 5.1 km/s, 2.1 ps, 2.5%; branch 1 at q = (1/5, 0, 0), ×6, 21 cm⁻¹, 1.5 km/s, 16 ps, 2.5%. The modes nearest Γ also stand for the longer waves that the mesh misses, so their shares, and those of the lowest frequencies, depend on the mesh. The four-phonon rates are sampled at random, so the lifetime and share of a mode that is scattered mostly that way can be far off.", "It would be 103% higher without four-phonon scattering, the same with one isotope of each element, and the same by relaxation times. The rise without four-phonon scattering is more than those collisions' share suggests, partly since it rests on modes with little other scattering, which are sampled coarsely. Tunnelling between modes gives 29% of it, or 0.46 W/(m K), which is left out of the shares of the heat above. Our own correction for the longest sound waves, which phono3py's mesh samples poorly, gives 6% of the conductivity. In grains of 100 nm, whose walls scatter every phonon, it is 1.48 W/(m K), or 93% as much. That includes 0.46 W/(m K) of tunnelling, which was calculated again with the walls' scattering added to the modes' widths. Of the heat in those grains, tunnelling aside, half is carried below 69 cm⁻¹ and nine tenths below 276, and the lowest three branches carry 45%. With tunnelling, the conductivity within such a grain is 1.09 W/(m K) along a, 1.09 along b and 2.27 along c. Tunnelling isn't calculated again for the mean values without four-phonon scattering and with one isotope of each element, but is held at 0.46 W/(m K).", "By the fitted force constants, the lowest optical mode at Γ is 54 cm⁻¹, moving the atoms mostly perpendicular to c, with 83% of its kinetic energy on Lu and 17% on N; and the lowest mode of the waves that double the cell, at q = (0, 0, 3/2), is 36 cm⁻¹, moving the atoms mostly perpendicular to c, with 78% of its kinetic energy on Lu and 18% on N. Under 40 cm⁻¹ the fit can be off by tens of cm⁻¹, and can hide a weak instability. A mode can be low because its atoms are heavy, so these shares needn't show which atom is held most loosely.", "At 600 K its phonons are strongly damped. Heat then also shifts their frequencies, which is left out, and can change the value by a third or more. The widths and the four-phonon share may be too high, and the conductivity too low, since the crystal has stiff bonds, with phonons up to 2266 cm⁻¹, and where such bonds swing, as in a molecular ion, this method can overstate four-phonon scattering.", "A separate calculation of its harmonic spectrum, by frozen waves, found no imaginary mode at its own wavevectors."]}, "run_times": {"this_property": ["Drawing of randomly displaced supercells: 2 s on 4 vCPUs (AMD EPYC).", "r²SCAN single point, 64 runs: from 9 s (66 atoms, 4 k-points) to 31 s (110 atoms, 6 k-points) on 16 vCPUs, summing to 17 min.", "r²SCAN single point, 4 runs (88 atoms, 2 k-points): 14 to 26 s each on 4 vCPUs, summing to 80 s.", "r²SCAN DFPT permittivity and Born charges with their ground state (22 atoms, 32 k-points, further k-points of its own for the field's response): 45 s on 4 vCPUs (Intel Xeon 6975P-C).", "phono3py and FourPhonon, phonon Boltzmann transport with three-phonon scattering and randomly sampled four-phonon processes, after a fit of force constants to given forces (22 atoms, 225 three-phonon q-points): 3.6 min on 16 vCPUs (AMD EPYC).", "Together these used 5.7 vCPU-hours."]}}